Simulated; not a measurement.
{"formula": "Mn3Ga4", "space_group": "C2/m", "property": "Bader charges", "method": {"name": "r²SCAN, with Bader's analysis of the density", "program": "our DFT code", "known_error": "In our tests on over 100 crystals, our DFT code's and VASP's mean charges of an element differed by 0.01 e in the median, and by about 0.3 e at most, in perchlorates, where our DFT code's match a calculation with all the electrons."}, "notes": ["Sites are numbered by element in the order of the structure's list, and are given only where an element's atoms differ by 0.05 e or more.", "A Bader charge is not an oxidation state: in a salt it's usually smaller, and in an alloy it also counts how the atoms share the space.", "Our own script averages the atoms' charges, and gives any maximum of the density on a bond between two like atoms of a non-metal or metalloid to those atoms.", "Electrons between the atoms, as in an electride, count as an atom's unless the density has a maximum there.", "The remaining notes are on the crystal's structure and ground state.", "r²SCAN can give a metal moments that are too large, or that the real one lacks, and can choose the wrong order.", "r²SCAN's large moments on Mn made several metals' volumes over 5% too large in our tests."], "caution": "The crystal's structure or ground state is in some doubt; see the notes after the results.", "values": {"mean_charges_e": {"Mn": 0.33, "Ga": -0.25}, "charges_of_unlike_sites_e": {"Ga1": -0.18, "Ga2": -0.31}, "mean_basin_volumes_Å3": {"Mn": 13.0, "Ga": 17.4}}, "structure": {"cell": {"a": 8.048, "b": 3.969, "c": 7.489, "beta": 114.64}, "sites": [["Mn", "2a", 0, 0, 0], ["Mn", "4i", 0.2845, 0, 0.7534], ["Ga", "4i", 0.0847, 0, 0.3839], ["Ga", "4i", 0.364, 0, 0.1387]], "relaxed_in": "r²SCAN", "starting_structure": "a calculated one from the Alexandria database"}, "ground_state": {"method": "r²SCAN", "program": "our DFT code", "energy_above_hull_meV_per_atom": 65, "magnetic_order": "antiferromagnetic", "kind_of_order_is_decided_in_this_method": false}, "notes_on_the_results": {"notes": ["The remaining notes are on the crystal's structure and ground state.", "The crystal's relaxation began in space group R-3m with 7 atoms in the primitive cell, and didn't keep that symmetry.", "The magnetic order is undecided, since the lowest states are too close to rank with confidence.", "Against the structure on which the magnetic orders were first compared, the lowest one's relaxation strains the crystal by up to 8.5% and shifts atoms by up to 0.32 Å."]}, "run_times": {"this_property": ["Our DFT code, r²SCAN single point with Bader charges (14 atoms, 432 k-points, spin-polarised): 41 s on 16 vCPUs (AMD EPYC)."]}}